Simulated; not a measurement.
{"formula": "AgPuTiS4", "space_group": "Imma", "property": "plasma frequency and Fermi velocity", "method": {"name": "r²SCAN", "program": "The DFT code and BoltzTraP2 26.3.1", "known_error": "In our tests on 28 metals, its plasma frequencies missed the measured ones by 13% in the median and were mostly too high, most of all in the magnets Fe and FeSn, at 1.7 and 2.6 times the measured."}, "notes": ["BoltzTraP2 interpolated the bands from 1926 irreducible k-points. The sums over the Fermi surface are at 300 K, without spin–orbit coupling. The plasma frequency is Drude's, unscreened. All electrons are taken to have one mean free path λ, which isn't calculated. Correlations that make electrons heavier are left out.", "In reality an actinide's 5f bands are much changed by spin–orbit coupling and by correlation, which are left out, so these figures are only a rough guide wherever those bands reach the Fermi level.", "These are the figures of the magnetic order that is given, and can change much with that order.", "The remaining notes are on the crystal's structure and ground state.", "A partly filled 5f shell has several states in r²SCAN, and a calculation can end in one that is up to 0.1 eV per atom above the lowest, with another gap and another ranking of the magnetic orders.", "r²SCAN puts the filled 5f levels of plutonium too high and the empty ones too low, which can close a gap, and then makes its magnetic order unreliable.", "r²SCAN can give a metal moments that are too large, or that the real one lacks, and can choose the wrong order."], "caution": "The crystal's structure or ground state is in some doubt; see the notes after the results.", "values": {"plasma_frequency_eV": 0.56, "rms_fermi_velocity_1e5_m_per_s": 0.87, "resistivity_times_mean_free_path_1e-16_ohm_m2": 178, "lowest_plasma_frequency_eV": 0.45, "highest_plasma_frequency_eV": 0.71, "resistivity_times_mean_free_path_along_best_axis_1e-16_ohm_m2": 137, "resistivity_times_mean_free_path_along_worst_axis_1e-16_ohm_m2": 221, "spin_polarisation_of_current_percent": 89}, "structure": {"cell": {"a": 7.244, "b": 8.064, "c": 10.736}, "sites": [["Ag", "4e", 0, 0.25, 0.6477], ["Pu", "4a", 0, 0, 0], ["Ti", "4c", 0.25, 0.25, 0.25], ["S", "8h", 0, 0.0388, 0.2528], ["S", "8i", 0.2493, 0.25, 0.0231]], "relaxed_in": "r²SCAN", "starting_structure": "a calculated one from the Alexandria database"}, "ground_state": {"method": "r²SCAN", "program": "dft", "energy_above_hull_meV_per_atom": 13, "magnetic_order": "ferromagnetic"}, "notes_on_the_results": {"notes": ["The plasma frequency is 0.71 eV along a, 0.49 along b and 0.45 along c, with a root mean square of 0.56.", "The resistivity times λ is 137 × 10⁻¹⁶ Ω m² along a, 198 along c and 221 along b, with a harmonic mean of 178.", "The mean plasma frequency is 0.54 eV for the majority spin and 0.13 eV for the minority spin, which add in squares. In these sums the two spins have 0.35 and 0.00 states per eV and atom. With one relaxation time, the current's spin polarisation is 89%, in favour of the majority spin.", "The remaining notes are on the crystal's structure and ground state.", "The ground state's moments on plutonium are the spins alone, without the orbital moments that spin–orbit coupling brings. The real moments on plutonium, and their order, may be quite different, or they may vanish.", "Spin–orbit coupling takes the ground state's density of states at the Fermi level from 0.42 to 0.56 per eV per atom."]}, "run_times": {"this_property": ["r²SCAN single point with band energies, 14 runs (14 atoms, 384 k-points, spin-polarised): from 2.0 min (bands at 385 k-points) to 4.4 min (bands at 268 k-points) on 16 vCPUs, summing to 39 min.", "BoltzTraP2, band interpolation and Boltzmann transport, 5 runs (14 atoms): from 3 s (10 bands, 268 irreducible k-points) to 21 s (10 bands, 1,926 irreducible k-points) on 4 vCPUs (AMD EPYC), summing to 38 s.", "Together these used 11 vCPU-hours."]}}